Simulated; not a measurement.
{"formula": "CaCu3Ga2Ru2O12", "space_group": "C2/m", "property": "band gap and magnetic moments under pressure", "method": {"name": "r²SCAN, from cells of slightly less and more volume with the shape and atoms relaxed, at 0 K", "program": "dft", "known_error": "In our tests of r²SCAN on nine mostly stiff crystals without moments, the gap's dE/d ln V was on average 1.0 eV from the measured one and its dE/dP 7 meV per GPa, though a soft crystal's error per GPa can be many times that, and those tests say nothing of a magnet's slopes."}, "notes": ["The remaining notes are on the crystal's structure and ground state.", "r²SCAN binds monovalent Cu in oxides too weakly against divalent Cu and the metal, by about 0.1 eV for each Cu atom in our test against measurement. So it makes Cu₂O unstable against CuO and Cu, though the real one is stable.", "r²SCAN can choose the wrong magnetic order, or give one to a crystal that really has none."], "caution": "The crystal's structure or ground state is in some doubt; see the notes after the results.", "values": {"gap_slope_with_pressure_meV_per_GPa": -12.6, "gap_slope_with_log_volume_eV": 2.7, "least_direct_gap_slope_with_log_volume_eV": 2.7, "log_moment_slope_with_log_volume": 0.97, "hydrostatic_bulk_modulus_GPa": 214}, "structure": {"cell": {"a": 10.428, "b": 7.316, "c": 7.384, "beta": 134.8}, "sites": [["Ca", "2a", 0, 0, 0], ["Cu", "2b", 0, 0.5, 0], ["Cu", "2c", 0, 0, 0.5], ["Cu", "2d", 0, 0.5, 0.5], ["Ga", "4f", 0.25, 0.25, 0.5], ["Ru", "4e", 0.25, 0.25, 0], ["O", "4i", 0.1751, 0, 0.4802], ["O", "4i", 0.1735, 0, 0.8677], ["O", "8j", 0.0039, 0.3072, 0.8299], ["O", "8j", 0.1922, 0.3238, 0.696]], "relaxed_in": "r²SCAN", "starting_structure": "a calculated one from the Materials Project"}, "ground_state": {"method": "r²SCAN", "program": "dft", "energy_above_hull_meV_per_atom": 7, "band_gap_eV": 0.13, "magnetic_order": "ferrimagnetic"}, "notes_on_the_results": {"notes": ["With 1% less and more volume (steps of 0.01 in ln V), and the shape and atoms relaxed, in the same magnetic order, the pressure changes by +2.19 and −2.09 GPa, which is a bulk modulus of 214 GPa. Each 1% of volume changes a by 0.35%, b by 0.29% and c by 0.35%, and the angles too.", "The r²SCAN gap changes by −27 meV when squeezed and by +27 meV when stretched, so dE/d ln V is 2.70 eV and dE/dP is −12.6 meV per GPa.", "The least direct gap changes by −27 meV when squeezed and by +27 meV when stretched, so its dE/d ln V is 2.70 eV and its dE/dP is −12.6 meV per GPa.", "The integral of the spin density's size, which is 0.32 μB per atom, changes by −0.99% when squeezed and by +0.96% when stretched, so d ln m/d ln V is 0.97. The net moment doesn't change.", "The remaining notes are on the crystal's structure and ground state.", "Another structure of this formula, one from the Materials Project in space group Pn-3, lies 7 meV per atom below the crystal.", "Without a U, the gap in r²SCAN of a compound with moments on an open d shell can be several times too narrow.", "The ground state leaves out spin–orbit coupling, which is strong on Ru, and can change or remove the moments, and with them the order and any gap."]}, "run_times": {"this_property": ["r²SCAN relaxation in a fixed cell, 7 runs (20 atoms, 192 k-points, spin-polarised): from 24 s (1 step) to 41 s (4 steps) on 16 vCPUs (AMD EPYC), summing to 4.0 min.", "r²SCAN single point with band energies, 3 runs (20 atoms, 192 k-points, spin-polarised): from 32 s to 41 s (both of those: bands at 179 k-points) on 16 vCPUs (AMD EPYC), summing to 1.8 min.", "Together these used 93 vCPU-minutes."]}}